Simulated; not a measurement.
{"material": "amorphous Al₀.₅Mg₀.₅O₀.₉₁N₀.₂₃ on monolayer WS₂", "family": "amorphous insulators on monolayer channels", "design": {"channel": "WS2", "host": "Mg", "guest": "Al", "share": 0.5, "nitrogen": 0.2}, "what": "one cell of amorphous Al₀.₅Mg₀.₅O₀.₉₁N₀.₂₃", "formula": "Al30Mg30N14O54", "method": "Quenched from the melt with the learned potential PET-MAD, which also gave the vibrations, and relaxed with its cell in r²SCAN (our DFT code). The gap with vibrations is from one snapshot, so its difference from the gap at rest is noisy. A gap is at Γ. It passes over one filled level for every 20 anions, and up to as many empty ones that are spread over fewer than ten atoms. The optical permittivity is from r²SCAN in VASP.", "check_against_measurements": {"summary": "This method failed its check, against 20 barriers for holes by photoemission on MoS₂ and WS₂ of one or more layers. A change of insulator was 1.31 eV off (root mean square), where 0.5 was allowed and predicting no change gives 1.28. The values were 1.0 eV off, and the worst, one each of TiO₂ and ZnO, 2.5 eV. Three changes of channel on silica were 0.95 eV off, against 0.57. Six conduction edges by internal photoemission were from 0.4 eV too low to 1.4 eV too high. These figures are from before hydrogen was tethered to the anions in the melt. The channel's gap, which the barrier for electrons subtracts, is unchecked, as are the density, the permittivity and the bonds.", "properties": {}}, "caveats": ["By our own rule, a cell is partly crystallised if its cations' strongest Bragg peak is over half a perfect crystal's. Glassy ones have 0.15 to 0.4 of it, and some lie between.", "The hybrid's gaps of these glasses can miss those of real films by about 2 eV either way. Silica's is 9.9 eV against a measured 8.9 (Afanas'ev and Stesmans, 2000)."], "quench_ps": 13.8, "partly_crystallised": false, "density_g_cm3": 2.788, "optical_permittivity_zz": 3.021, "gap_ev": {"r2scan": 3.046, "hse06": 3.883, "dielectric_dependent_pbe0": 5.297, "dielectric_dependent_pbe0_with_vibrations": 5.002}, "cations": {"Al": {"anions_around": 4.067, "median_bond_angstrom": 1.812}, "Mg": {"anions_around": 4.433, "median_bond_angstrom": 2.036}}, "largest_force_left_ev_angstrom": 0.018, "structure_from_learned_potential": {"lattice_angstrom": [[11.571, 0.0, 0.0], [0.0, 11.571, 0.0], [0.0, 0.0, 11.571]], "sites_fractional": [["N", 0.3337, 0.2168, 0.3882], ["Mg", 0.4694, 0.7639, 0.7418], ["Al", 0.1567, 0.0392, 0.755], ["O", 0.2648, 0.0183, 0.4609], ["Al", 0.1209, 0.2658, 0.6403], ["Al", 0.7996, 0.9135, 0.3239], ["O", 0.1228, 0.1708, 0.2839], ["Al", 0.968, 0.5344, 0.0965], ["N", 0.1681, 0.3761, 0.9484], ["Mg", 0.5742, 0.9617, 0.6775], ["Al", 0.932, 0.2561, 0.0466], ["Mg", 0.4472, 0.4012, 0.1202], ["O", 0.267, 0.149, 0.0954], ["O", 0.5159, 0.2501, 0.1305], ["N", 0.4128, 0.9913, 0.2588], ["N", 0.8206, 0.7762, 0.3946], ["Mg", 0.2739, 0.2465, 0.2299], ["Mg", 0.0313, 0.7845, 0.176], ["O", 0.6123, 0.8488, 0.8093], ["Al", 0.1581, 0.4158, 0.1007], ["N", 0.2512, 0.7899, 0.5027], ["O", 0.9075, 0.2809, 0.8933], ["O", 0.7915, 0.3135, 0.0828], ["Mg", 0.1361, 0.5807, 0.9276], ["Al", 0.1905, 0.1546, 0.4238], ["O", 0.2922, 0.0487, 0.6874], ["Mg", 0.5202, 0.6769, 0.2476], ["Mg", 0.9433, 0.7164, 0.9004], ["Mg", 0.9509, 0.8963, 0.6878], ["O", 0.4335, 0.4289, 0.9478], ["O", 0.3178, 0.4919, 0.7751], ["O", 0.1858, 0.9013, 0.1971], ["Al", 0.3372, 0.896, 0.1637], ["Mg", 0.5655, 0.4388, 0.4019], ["O", 0.7699, 0.7522, 0.9609], ["Mg", 0.4303, 0.1029, 0.1137], ["O", 0.0821, 0.1681, 0.7598], ["O", 0.1302, 0.9053, 0.6907], ["Al", 0.3774, 0.1721, 0.7147], ["Al", 0.3023, 0.3712, 0.8701], ["O", 0.5526, 0.0557, 0.4181], ["N", 0.9469, 0.533, 0.9419], ["Al", 0.3507, 0.4798, 0.3254], ["O", 0.3442, 0.8381, 0.8382], ["O", 0.912, 0.0503, 0.6356], ["O", 0.7079, 0.522, 0.4096], ["Al", 0.3741, 0.2981, 0.5151], ["Al", 0.6248, 0.251, 0.6066], ["Al", 0.4006, 0.0784, 0.3888], ["O", 0.4816, 0.0645, 0.8086], ["Al", 0.725, 0.9983, 0.1296], ["Mg", 0.9641, 0.0797, 0.4758], ["Al", 0.682, 0.1452, 0.3663], ["O", 0.8288, 0.4408, 0.6098], ["Al", 0.736, 0.8906, 0.888], ["O", 0.0252, 0.9378, 0.419], ["O", 0.0613, 0.393, 0.6883], ["Mg", 0.1846, 0.1847, 0.9498], ["O", 0.0479, 0.8172, 0.0062], ["O", 0.8857, 0.9044, 0.844], ["N", 0.2831, 0.4126, 0.1934], ["O", 0.2924, 0.6376, 0.9764], ["Mg", 0.8079, 0.4202, 0.9426], ["O", 0.1464, 0.576, 0.5433], ["Al", 0.7693, 0.0347, 0.5799], ["O", 0.434, 0.8891, 0.6062], ["Al", 0.2776, 0.9245, 0.591], ["Al", 0.3634, 0.9834, 0.8801], ["O", 0.7133, 0.8995, 0.6041], ["Mg", 0.571, 0.3813, 0.8499], ["Al", 0.631, 0.114, 0.8542], ["O", 0.0731, 0.7304, 0.3456], ["O", 0.1167, 0.5691, 0.1114], ["Mg", 0.6673, 0.6663, 0.847], ["O", 0.3998, 0.9512, 0.0269], ["N", 0.6929, 0.1301, 0.6977], ["O", 0.0094, 0.3693, 0.1394], ["O", 0.6957, 0.4946, 0.8516], ["N", 0.8553, 0.9006, 0.1567], ["O", 0.3333, 0.2269, 0.8494], ["N", 0.0717, 0.2162, 0.5006], ["O", 0.9301, 0.4186, 0.4065], ["O", 0.01, 0.1221, 0.0463], ["O", 0.7057, 0.6441, 0.6814], ["Mg", 0.7636, 0.7455, 0.5612], ["Al", 0.9674, 0.7977, 0.4394], ["O", 0.0945, 0.6943, 0.8093], ["Mg", 0.9461, 0.9573, 0.0044], ["Mg", 0.0219, 0.3967, 0.8462], ["Mg", 0.998, 0.4752, 0.5592], ["O", 0.4888, 0.5062, 0.2535], ["O", 0.6726, 0.6836, 0.1836], ["O", 0.6996, 0.1355, 0.2023], ["Mg", 0.4213, 0.7725, 0.9816], ["Mg", 0.7792, 0.6313, 0.3095], ["O", 0.4287, 0.6589, 0.6176], ["O", 0.8982, 0.6503, 0.1669], ["O", 0.6581, 0.9195, 0.2475], ["O", 0.6292, 0.2467, 0.928], ["O", 0.5024, 0.6607, 0.8791], ["Mg", 0.3236, 0.5288, 0.6068], ["O", 0.2826, 0.6157, 0.3226], ["Mg", 0.1719, 0.8268, 0.8819], ["Mg", 0.1781, 0.8922, 0.3702], ["Al", 0.3904, 0.5654, 0.8875], ["Al", 0.789, 0.4054, 0.4632], ["O", 0.4747, 0.2089, 0.6014], ["N", 0.6751, 0.2837, 0.4532], ["Mg", 0.0214, 0.3, 0.341], ["N", 0.399, 0.443, 0.4711], ["Al", 0.6605, 0.233, 0.0834], ["O", 0.502, 0.784, 0.3885], ["Al", 0.4124, 0.7632, 0.5117], ["Al", 0.5365, 0.922, 0.3316], ["Mg", 0.2733, 0.6262, 0.151], ["Al", 0.7146, 0.4946, 0.6937], ["N", 0.798, 0.0512, 0.4179], ["O", 0.3937, 0.7536, 0.1506], ["O", 0.959, 0.759, 0.5885], ["O", 0.207, 0.0138, 0.8964], ["O", 0.6068, 0.3831, 0.6824], ["Al", 0.1863, 0.6647, 0.4257], ["N", 0.7, 0.0232, 0.9735], ["Mg", 0.8951, 0.1678, 0.76], ["O", 0.2755, 0.2757, 0.6341], ["Mg", 0.1174, 0.7188, 0.6458], ["Al", 0.7869, 0.751, 0.1153], ["Mg", 0.131, 0.0631, 0.156]]}, "structure_after_r2scan": {"lattice_angstrom": [[11.538, -0.132, 0.029], [-0.132, 11.885, 0.034], [0.029, 0.034, 11.287]], "sites_fractional": [["N", 0.3367, 0.214, 0.3886], ["Mg", 0.4678, 0.7636, 0.7414], ["Al", 0.1556, 0.0394, 0.7598], ["O", 0.2632, 0.0206, 0.4695], ["Al", 0.1233, 0.2633, 0.6424], ["Al", 0.7961, 0.9142, 0.3256], ["O", 0.1236, 0.1543, 0.2878], ["Al", 0.967, 0.5677, 0.0865], ["N", 0.1693, 0.3788, 0.9468], ["Mg", 0.5731, 0.9615, 0.6759], ["Al", 0.9326, 0.2481, 0.0501], ["Mg", 0.4425, 0.4018, 0.1245], ["O", 0.267, 0.1534, 0.0915], ["O", 0.5157, 0.257, 0.1401], ["N", 0.4082, 0.9936, 0.2607], ["N", 0.8139, 0.7784, 0.3962], ["Mg", 0.2693, 0.2456, 0.2302], ["Mg", 0.0222, 0.8056, 0.1796], ["O", 0.6046, 0.8494, 0.8071], ["Al", 0.1507, 0.4108, 0.1047], ["N", 0.2457, 0.7937, 0.5034], ["O", 0.9085, 0.2822, 0.8942], ["O", 0.7942, 0.3128, 0.0885], ["Mg", 0.1432, 0.5749, 0.9174], ["Al", 0.1928, 0.1532, 0.4288], ["O", 0.2989, 0.0445, 0.7025], ["Mg", 0.511, 0.6818, 0.2481], ["Mg", 0.9444, 0.7216, 0.8878], ["Mg", 0.953, 0.9008, 0.6767], ["O", 0.4371, 0.4306, 0.9496], ["O", 0.3205, 0.4936, 0.7751], ["O", 0.1814, 0.9064, 0.1943], ["Al", 0.3337, 0.9002, 0.1615], ["Mg", 0.5657, 0.4366, 0.3971], ["O", 0.766, 0.7521, 0.958], ["Mg", 0.4278, 0.1083, 0.113], ["O", 0.0882, 0.1677, 0.7679], ["O", 0.1302, 0.9109, 0.6888], ["Al", 0.3823, 0.1713, 0.7188], ["Al", 0.3054, 0.3728, 0.8695], ["O", 0.5531, 0.055, 0.4208], ["N", 0.948, 0.5363, 0.9349], ["Al", 0.3472, 0.4812, 0.3277], ["O", 0.3413, 0.8384, 0.8379], ["O", 0.9171, 0.0543, 0.6371], ["O", 0.7127, 0.5137, 0.4014], ["Al", 0.377, 0.2964, 0.5162], ["Al", 0.63, 0.2505, 0.6054], ["Al", 0.4011, 0.0797, 0.3924], ["O", 0.4862, 0.0653, 0.8105], ["Al", 0.7275, 0.0001, 0.1248], ["Mg", 0.9671, 0.0788, 0.4682], ["Al", 0.6836, 0.1437, 0.3662], ["O", 0.8321, 0.4413, 0.6079], ["Al", 0.7357, 0.884, 0.877], ["O", 0.0198, 0.9332, 0.4212], ["O", 0.0668, 0.3886, 0.6862], ["Mg", 0.1839, 0.1893, 0.9449], ["O", 0.0417, 0.8159, 0.0056], ["O", 0.8881, 0.8903, 0.8351], ["N", 0.2773, 0.41, 0.1997], ["O", 0.2939, 0.6325, 0.9785], ["Mg", 0.8129, 0.4175, 0.9479], ["O", 0.1445, 0.579, 0.5412], ["Al", 0.7734, 0.0378, 0.5823], ["O", 0.4316, 0.89, 0.6057], ["Al", 0.2759, 0.9248, 0.5969], ["Al", 0.3611, 0.9829, 0.874], ["O", 0.7215, 0.9033, 0.6127], ["Mg", 0.5718, 0.3712, 0.8541], ["Al", 0.637, 0.1107, 0.8553], ["O", 0.0696, 0.7329, 0.3422], ["O", 0.1125, 0.5598, 0.1167], ["Mg", 0.6676, 0.6543, 0.8541], ["O", 0.4001, 0.9556, 0.0248], ["N", 0.6988, 0.133, 0.6967], ["O", 0.0231, 0.3314, 0.1489], ["O", 0.6955, 0.4874, 0.8583], ["N", 0.8545, 0.9036, 0.1577], ["O", 0.3426, 0.2333, 0.8531], ["N", 0.0719, 0.2146, 0.5016], ["O", 0.9364, 0.4092, 0.4019], ["O", 0.0029, 0.1145, 0.0394], ["O", 0.7105, 0.638, 0.6859], ["Mg", 0.7636, 0.7499, 0.5703], ["Al", 0.9629, 0.7948, 0.4387], ["O", 0.1014, 0.6957, 0.8091], ["Mg", 0.9405, 0.9558, 0.9966], ["Mg", 0.0236, 0.3956, 0.8464], ["Mg", 0.0033, 0.4682, 0.5543], ["O", 0.4854, 0.5125, 0.2522], ["O", 0.665, 0.6913, 0.1837], ["O", 0.6973, 0.1325, 0.1978], ["Mg", 0.4233, 0.7764, 0.9801], ["Mg", 0.7699, 0.6372, 0.3102], ["O", 0.4247, 0.6634, 0.6131], ["O", 0.8929, 0.665, 0.1665], ["O", 0.6554, 0.9229, 0.2442], ["O", 0.6291, 0.2379, 0.9337], ["O", 0.5028, 0.6624, 0.8811], ["Mg", 0.3243, 0.5307, 0.6038], ["O", 0.2845, 0.6162, 0.3261], ["Mg", 0.17, 0.8281, 0.8857], ["Mg", 0.1758, 0.8995, 0.3725], ["Al", 0.3944, 0.5638, 0.8913], ["Al", 0.7937, 0.4019, 0.457], ["O", 0.4787, 0.2108, 0.6029], ["N", 0.68, 0.2811, 0.4487], ["Mg", 0.0237, 0.2924, 0.3311], ["N", 0.3996, 0.4394, 0.4732], ["Al", 0.6594, 0.2392, 0.0916], ["O", 0.4983, 0.7903, 0.3863], ["Al", 0.406, 0.7687, 0.5098], ["Al", 0.5326, 0.9264, 0.3296], ["Mg", 0.2675, 0.6278, 0.152], ["Al", 0.7185, 0.4914, 0.6952], ["N", 0.7981, 0.0507, 0.4163], ["O", 0.3852, 0.7604, 0.1506], ["O", 0.9578, 0.7585, 0.5914], ["O", 0.203, 0.0099, 0.9037], ["O", 0.6125, 0.379, 0.6829], ["Al", 0.1832, 0.6699, 0.4226], ["N", 0.713, 0.0152, 0.9631], ["Mg", 0.8956, 0.1708, 0.7603], ["O", 0.2774, 0.2656, 0.636], ["Mg", 0.1174, 0.7195, 0.6428], ["Al", 0.7808, 0.7601, 0.1153], ["Mg", 0.1311, 0.0631, 0.1478]]}, "run_times": ["r²SCAN and HSE06 on the channel in our DFT code, 2 runs (3 to 12 atoms): 22 to 28 s each on 16 vCPUs (AMD EPYC, Intel Xeon).", "melt, quench and vibrations of the glass with PET-MAD, 6 runs (128 atoms): 2,380 to 2,779 s each on 4 vCPUs (AMD EPYC).", "r²SCAN relaxation of the glass in our DFT code, 6 runs (128 atoms): 133 to 356 s each on 16 vCPUs (AMD EPYC).", "levels of the glass in our DFT code, once with HSE06 and twice with dielectric-dependent PBE0, 6 runs (128 atoms): 205 to 365 s each on 16 vCPUs (AMD EPYC, Intel Xeon).", "melt and quench of the film with PET-MAD, 16 runs (157 atoms): 1,321 to 4,149 s each on 4 vCPUs (AMD EPYC, Intel Xeon).", "relaxation of the sheet on the film with PET-MAD and D3, 16 runs (193 atoms): 454 to 934 s each on 4 vCPUs (AMD EPYC, Intel Xeon).", "r²SCAN+rVV10 relaxation of the stack in our DFT code, 16 runs (193 atoms): 60 to 250 s each on 16 vCPUs (AMD EPYC, Intel Xeon)."]}